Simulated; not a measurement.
{"formula": "Ti2Fe3Al", "space_group": "P4/mmm", "property": "Bader charges", "method": {"name": "r²SCAN, with Bader's analysis of the density", "program": "our DFT code", "known_error": "In our tests on over 100 crystals, our DFT code's and VASP's mean charges of an element differed by 0.01 e in the median, and by about 0.3 e at most, in perchlorates, where our DFT code's match a calculation with all the electrons."}, "notes": ["Sites are numbered by element in the order of the structure's list, and are given only where an element's atoms differ by 0.05 e or more.", "A Bader charge is not an oxidation state: in a salt it's usually smaller, and in an alloy it also counts how the atoms share the space.", "Our own script averages the atoms' charges, and gives any maximum of the density on a bond between two like atoms of a non-metal or metalloid to those atoms.", "Electrons between the atoms, as in an electride, count as an atom's unless the density has a maximum there.", "The remaining notes are on the crystal's structure and ground state.", "r²SCAN puts the magnetic metals Cr, Fe and Co too low in energy beside many of their compounds, so one that has been made can seem unstable, most of all where that element is among its competing phases."], "caution": "The crystal's structure or ground state is in some doubt; see the notes after the results.", "structure": {"cell": {"a": 2.914, "c": 8.669}, "sites": [["Ti", "2g", 0, 0, 0.1722], ["Fe", "1c", 0.5, 0.5, 0], ["Fe", "2h", 0.5, 0.5, 0.3342], ["Al", "1b", 0, 0, 0.5]], "relaxed_in": "r²SCAN", "starting_structure": "a calculated one from the Alexandria database"}, "values": {"mean_charges_e": {"Ti": 1.29, "Fe": -1.43, "Al": 1.72}, "charges_of_unlike_sites_e": {"Fe1": -1.21, "Fe2": -1.55}, "mean_basin_volumes_Å3": {"Ti": 9.2, "Fe": 16.3, "Al": 6.3}}, "ground_state": {"method": "r²SCAN", "program": "our DFT code", "energy_above_hull_meV_per_atom": 105, "magnetic_order": "none", "kind_of_order_is_decided_in_this_method": false}, "notes_on_the_results": {"notes": ["The remaining notes are on the crystal's structure and ground state.", "The crystal lies 105 meV per atom above another structure of this formula, one built by analogy with a form of Zr₂Fe₃Al, in space group P6_3/mmc.", "The magnetic order is undecided, since the lowest states are too close to rank with confidence."]}, "run_times": {"this_property": ["Our DFT code, r²SCAN single point with Bader charges (6 atoms, 1,152 k-points): 17 s on 4 vCPUs (AMD EPYC)."]}}